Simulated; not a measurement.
{"formula": "PaNp4S10", "space_group": "I4/m", "property": "band gap", "method": {"name": "HSE06, without phonons or spin–orbit coupling", "program": "dft", "known_error": "We have no test on such magnets, and in our tests on four magnetic dioxides of actinides HSE06 missed the measured gap by 0.3 eV on average."}, "notes": ["Whether the gap is direct is judged in the zone of the magnetic cell, which is twice as large as the crystal's primitive cell and folds its bands.", "HSE06 with spin–orbit coupling isn't set up here for magnets.", "Spin–orbit coupling, which is left out, splits a partly filled f shell, and may change this gap markedly.", "The remaining notes are on the crystal's structure and ground state.", "Few compounds of Pa have been made, so a missing competing phase is likelier than usual.", "A partly filled 5f shell has several states in r²SCAN, and a calculation can end in one that is up to 0.1 eV per atom above the lowest, with another gap and another ranking of the magnetic orders.", "The ground state's moments on neptunium are the spins alone, without the orbital moments that spin–orbit coupling brings. The real moments on neptunium, and their order, may be quite different, or they may vanish.", "r²SCAN can give a metal moments that are too large, or that the real one lacks, and can choose the wrong order."], "caution": "The crystal's structure or ground state is in some doubt; see the notes after the results.", "values": {"band_gap_eV": 0.28, "gap_type": "indirect", "least_direct_gap_eV": 0.89, "band_gap_with_spin_orbit_eV": null}, "structure": {"cell": {"a": 10.299, "c": 6.509}, "sites": [["Pa", "2a", 0, 0, 0], ["Np", "8h", 0.1995, 0.401, 0], ["S", "4d", 0, 0.5, 0.25], ["S", "16i", 0.1001, 0.1965, 0.2465]], "relaxed_in": "r²SCAN", "starting_structure": "a calculated one from the Alexandria database"}, "ground_state": {"method": "r²SCAN", "program": "dft", "energy_above_hull_meV_per_atom": 10, "band_gap_eV": 0.0, "band_gap_with_spin_orbit_eV": 0.0, "magnetic_order": "antiferromagnetic", "kind_of_order_is_decided_in_this_method": false}, "notes_on_the_results": {"notes": ["The remaining notes are on the crystal's structure and ground state.", "The magnetic order is undecided, since the lowest states are too close to rank with confidence.", "In its magnetic order, a distortion strains the crystal by up to 0.5% and shifts atoms by up to 0.04 Å, which is averaged out in the structure that is given.", "The ground state's Fermi level lies about 0.2 eV above a gap of about 0.3 eV, with 2 electrons between them for every 30 atoms. r²SCAN puts the filled 5f levels of protactinium and neptunium too high and the empty ones too low, which can close a gap."]}, "run_times": {"this_property": ["HSE06 single point with band energies, 3 runs (30 atoms, 12 k-points, spin-polarised): from 68 min (bands at 5 k-points) to 1.7 h (bands at 4 k-points) on 32 vCPUs (Intel Xeon), summing to 4.4 h.", "PBEsol+U single point, 2 runs (30 atoms, 5 k-points, spin-polarised): 80 s to 2.1 min each on 4 vCPUs (Intel Xeon).", "PBEsol+U single point (30 atoms, 5 k-points, spin-polarised): 3.0 min on 16 vCPUs (AMD EPYC).", "PBEsol+U search for the lowest filling of the orbitals (30 atoms, 5 k-points, spin-polarised, light settings): 17 min on 4 vCPUs (Intel Xeon).", "Together these used 145 vCPU-hours."]}}